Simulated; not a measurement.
{"formula": "SrIn2O4", "space_group": "Pnma", "property": "quasiparticle band gap", "method": {"name": "G₀W₀ from r²SCAN, without phonons or spin–orbit coupling, but for the values that name the coupling", "program": "dft", "known_error": "In our tests on 25 oxides such as SnO₂, CaO and LaAlO₃, G₀W₀ from r²SCAN missed 12 measured band gaps by 0.4 eV on average, either way, and lay 0.3 above 13 edges of absorption."}, "notes": ["For the gap with spin–orbit coupling, each band edge is moved as the coupling moves it in r²SCAN.", "Excitons absorb light below this gap: by some tens of meV in a covalent semiconductor, by up to several tenths of an eV in an oxide, and by 1 to 4 eV where molecular ions or separate groups, such as NO₂⁻ or VO₄³⁻, hold them.", "The DFT code gives the quasiparticle levels, and our own scripts extrapolate them in plane waves and k-points and interpolate them onto a denser mesh of k-points.", "Coordinates of k are in the reciprocal axes of the conventional cell."], "caution": "Some of these results are doubtful; see the notes after them.", "values": {"band_gap_eV": 3.86, "gap_type": "indirect, but nearly direct", "valence_top_at": "near k = (0, 0.19, 0.41)", "conduction_bottom_at": "Γ", "least_direct_gap_eV": 3.91, "least_direct_gap_at": "Γ", "numerical_error_eV": 0.07, "quasiparticle_weight_at_valence_top": 0.77, "quasiparticle_weight_at_conduction_bottom": 0.83, "gap_between_the_same_states_in_r²SCAN_eV": 2.59, "gap_between_the_same_states_with_bare_exchange_eV": 11.1, "band_gap_with_spin_orbit_eV": 3.86, "least_direct_gap_with_spin_orbit_eV": 3.91}, "measured": ["Measured: band gap 3.67 eV (orthorhombic, powder, diffuse reflectance).", "Measured: band gap 3.6 eV (tunnel structure)."], "structure": {"cell": {"a": 9.85, "b": 3.276, "c": 11.531}, "sites": [["Sr", "4c", 0.2442, 0.25, 0.1526], ["In", "4c", 0.0695, 0.25, 0.3887], ["In", "4c", 0.0812, 0.25, 0.8939], ["O", "4c", 0.0805, 0.25, 0.5745], ["O", "4c", 0.2933, 0.25, 0.8334], ["O", "4c", 0.3792, 0.25, 0.5211], ["O", "4c", 0.4773, 0.25, 0.2828]], "relaxed_in": "r²SCAN", "starting_structure": "a measured one from the Crystallography Open Database"}, "ground_state": {"method": "r²SCAN", "program": "dft", "energy_above_hull_meV_per_atom": 0, "band_gap_eV": 2.59, "magnetic_order": "none"}, "notes_on_the_results": {"notes": ["Other k-points, in another valley or along a flat band, lie so near an edge in energy that whether the gap is direct is too close to tell. Taken at face value, the valence band is 0.02 eV lower at a point near k = (0, 0.32, 0) than at a point near k = (0, 0.19, 0.41).", "On 12 k-points, with the screening and the empty bands cut off at 100 eV, G₀W₀'s gap is an unconverged 3.47 eV. Extrapolating the mesh, from 6 and 12 points, changes that by +0.01 eV. Extrapolating the basis, by runs with harder PAW files and cutoffs of up to 260 eV on a coarser mesh, and by a remainder that is fitted to higher cutoffs in small cells, changes it by +0.38 eV. The numerical error is about ±0.07 eV, mostly from the basis.", "Spin–orbit coupling changes r²SCAN's gap by under 0.02 eV."]}, "run_times": {"this_property": ["G₀W₀@r²SCAN quasiparticle energies with their ground state, 3 runs (28 atoms): from 28 s (3 k-points, 965 bands, 100 eV screening cutoff) to 63 s (6 k-points, 965 bands, 100 eV screening cutoff) on 4 vCPUs (AMD EPYC), summing to 2.4 min.", "G₀W₀@r²SCAN quasiparticle energies with their ground state, 2 runs (28 atoms): 35 s (3 k-points, 1,943 bands, 165 eV screening cutoff) and 49 s (12 k-points, 965 bands, 100 eV screening cutoff) on 16 vCPUs (AMD EPYC).", "G₀W₀@r²SCAN quasiparticle energies with their ground state (28 atoms, 3 k-points, 3,694 bands, 260 eV screening cutoff): 1.8 min on 60 vCPUs (Intel Xeon).", "r²SCAN single point with band energies, 2 runs (28 atoms, 24 k-points): 15 s (bands at 2 k-points) and 18 s (bands at 5 k-points) on 4 vCPUs (AMD EPYC).", "r²SCAN+SOC single point with band energies (28 atoms, 24 k-points, with a search for the band edges over many further k-points): 46 s on 16 vCPUs (AMD EPYC).", "Together these used 2.5 vCPU-hours."]}}